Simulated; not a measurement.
{"formula": "EuSe2", "space_group": "I4/mcm", "property": "formation and cohesive energy", "units": {"formation energy": "eV per atom", "cohesive energy": "eV per atom"}, "notes": ["These energies are for 0 K, without zero-point motion, and without spin–orbit coupling unless their method names it.", "The starting structure is a calculated one from the Alexandria database, with 6 atoms in the primitive cell.", "Each ground state has the lowest of a few collinear magnetic orders, which needn't be the real crystal's.", "A method without structure_from relaxed the crystal itself. Its time sums all of its runs on this crystal, with any search of magnetic orders. A method with structure_from starts from that ground state, whose runs its time leaves out, and so does one with relaxed_again_from, which then relaxes the crystal by its own method. Runs on elements and free atoms, which many crystals share, are mostly left out too. Machines differ, so like runs' times can differ severalfold. K-points are counted before symmetry."], "notes_on_several_methods": [{"methods": ["LDA", "AM05", "BLYP", "PBE", "PBEsol", "revPBE", "RPBE", "BEEF-vdW", "optB86b-vdW", "optB88-vdW", "PBE+D3", "rev-vdW-DF2", "revPBE+D3", "rVV10", "vdW-DF-cx", "vdW-DF2", "vdW-DF3-opt2", "LAK", "r²SCAN", "r²SCAN+D3", "r²SCAN+D4", "r²SCAN+rVV10"], "note": "The ground state's runs didn't search the filling of the open d or f shell, so a state of lower energy, perhaps with a gap, may have been missed."}], "calculated": {"the local density approximation": [{"method": "LDA", "program": "our DFT code", "notes": ["Its PAW files were made for PBE, and in tests two programs' LDA formation energies typically differed by 0.01 eV per atom, and by 0.02 in oxides."], "values": {"formation energy": -1.445}, "magnetic_order": "antiferromagnetic", "vCPU_hours": 0.64, "longest_run": "Our DFT code, LDA relaxation (12 atoms, 360 k-points, spin-polarised, 4 steps): 37 s on 16 vCPUs (Intel Xeon)"}], "GGAs": [{"method": "AM05", "program": "VASP 6.6.1", "values": {"formation energy": -1.376}, "magnetic_order": "antiferromagnetic, undecided"}, {"method": "BLYP", "program": "our DFT code", "values": {"formation energy": -1.347}, "magnetic_order": "ferromagnetic, undecided", "vCPU_hours": 0.49, "longest_run": "Our DFT code, BLYP single point (12 atoms, 256 k-points, spin-polarised): 36 s on 16 vCPUs (Intel Xeon)"}, {"method": "PBE", "program": "VASP 6.6.1", "values": {"formation energy": -1.364}, "magnetic_order": "ferromagnetic, undecided"}, {"method": "PBE", "program": "our DFT code", "values": {"formation energy": -1.363}, "magnetic_order": "ferromagnetic, undecided", "vCPU_hours": 0.46, "longest_run": "Our DFT code, PBE single point (12 atoms, 288 k-points, spin-polarised): 38 s on 16 vCPUs (Intel Xeon)"}, {"method": "PBEsol", "program": "our DFT code", "values": {"formation energy": -1.412}, "magnetic_order": "antiferromagnetic, undecided", "vCPU_hours": 0.43, "longest_run": "Our DFT code, PBEsol single point with band energies (12 atoms, 288 k-points, bands at 172 k-points, spin-polarised): 46 s on 16 vCPUs (Intel Xeon)"}, {"method": "PBEsol", "program": "VASP 6.6.1", "values": {"formation energy": -1.41}, "magnetic_order": "antiferromagnetic, undecided"}, {"method": "revPBE", "program": "our DFT code", "values": {"formation energy": -1.281}, "magnetic_order": "ferromagnetic, undecided", "vCPU_hours": 0.45, "longest_run": "Our DFT code, revPBE single point (12 atoms, 256 k-points, spin-polarised): 35 s on 16 vCPUs (Intel Xeon)"}, {"method": "RPBE", "program": "our DFT code", "values": {"formation energy": -1.257}, "magnetic_order": "ferromagnetic, undecided", "vCPU_hours": 0.41, "longest_run": "Our DFT code, RPBE single point (12 atoms, 256 k-points, spin-polarised): 33 s on 16 vCPUs (Intel Xeon)"}], "GGAs with dispersion forces": [{"method": "BEEF-vdW", "program": "VASP 6.6.1", "values": {"formation energy": -1.362}, "magnetic_order": "ferromagnetic, undecided"}, {"method": "optB86b-vdW", "program": "VASP 6.6.1", "values": {"formation energy": -1.437}, "magnetic_order": "antiferromagnetic, undecided"}, {"method": "optB88-vdW", "program": "VASP 6.6.1", "values": {"formation energy": -1.449}, "magnetic_order": "ferromagnetic, undecided"}, {"method": "PBE+D3", "program": "our DFT code", "values": {"formation energy": -1.433}, "magnetic_order": "antiferromagnetic, undecided", "vCPU_hours": 1.9, "longest_run": "Our DFT code, PBE+D3 relaxation (24 atoms, 192 k-points, spin-polarised, 7 steps): 2.6 min on 16 vCPUs (Intel Xeon)"}, {"method": "rev-vdW-DF2", "program": "VASP 6.6.1", "values": {"formation energy": -1.426}, "magnetic_order": "antiferromagnetic, undecided"}, {"method": "revPBE+D3", "program": "our DFT code", "values": {"formation energy": -1.452}, "magnetic_order": "antiferromagnetic, undecided", "vCPU_hours": 1.5, "longest_run": "Our DFT code, revPBE+D3 relaxation (24 atoms, 192 k-points, spin-polarised, 8 steps): 1.7 min on 16 vCPUs (Intel Xeon)"}, {"method": "rVV10", "program": "VASP 6.6.1", "values": {"formation energy": -1.385}, "magnetic_order": "antiferromagnetic"}, {"method": "vdW-DF-cx", "program": "VASP 6.6.1", "values": {"formation energy": -1.441}, "magnetic_order": "antiferromagnetic, undecided"}, {"method": "vdW-DF2", "program": "VASP 6.6.1", "values": {"formation energy": -1.394}, "magnetic_order": "ferromagnetic, undecided"}, {"method": "vdW-DF3-opt2", "program": "VASP 6.6.1", "values": {"formation energy": -1.429}, "magnetic_order": "antiferromagnetic, undecided"}], "meta-GGAs": [{"method": "LAK", "program": "VASP 6.6.1", "values": {"formation energy": -1.456}, "magnetic_order": "ferromagnetic, undecided"}, {"method": "r²SCAN", "program": "our DFT code", "values": {"formation energy": -1.561, "cohesive energy": 3.97}, "magnetic_order": "ferromagnetic, undecided", "vCPU_hours": 1.1, "longest_run": "Our DFT code, r²SCAN single point with band energies (6 atoms, 576 k-points, bands at 425 k-points, spin-polarised): 1.8 min on 16 vCPUs (Intel Xeon)"}, {"method": "r²SCAN", "program": "VASP 6.6.1", "values": {"formation energy": -1.561, "cohesive energy": 3.99}, "magnetic_order": "ferromagnetic, undecided"}, {"method": "r²SCAN+D3", "program": "our DFT code", "values": {"formation energy": -1.598}, "magnetic_order": "ferromagnetic, undecided", "vCPU_hours": 0.84, "longest_run": "Our DFT code, r²SCAN+D3 single point (12 atoms, 288 k-points, spin-polarised): 50 s on 16 vCPUs (Intel Xeon)"}, {"method": "r²SCAN+D4", "program": "our DFT code", "values": {"formation energy": -1.58}, "magnetic_order": "ferromagnetic, undecided", "vCPU_hours": 0.86, "longest_run": "Our DFT code, r²SCAN+D4 single point (12 atoms, 288 k-points, spin-polarised): 45 s on 16 vCPUs (Intel Xeon)"}, {"method": "r²SCAN+rVV10", "program": "our DFT code", "values": {"formation energy": -1.592, "cohesive energy": 4.19}, "magnetic_order": "ferromagnetic, undecided", "vCPU_hours": 0.95, "longest_run": "Our DFT code, r²SCAN+rVV10 single point (12 atoms, 288 k-points, spin-polarised): 46 s on 16 vCPUs (AMD EPYC)"}], "hybrid functionals": [{"method": "B3LYP", "program": "our DFT code", "values": {"formation energy": -1.496}, "magnetic_order": "ferromagnetic, undecided", "vCPU_hours": 11, "longest_run": "Our DFT code, B3LYP single point (12 atoms, 64 k-points, spin-polarised): 4.5 min on 32 vCPUs (AMD EPYC)", "notes_on_the_results": {"notes": ["Its formation energy is from distorted bcc Eu (space group Cmme, antiferromagnetic in the lowest state that our search found in B3LYP) and trigonal Se (space group P3_121)."]}}, {"method": "HSE06", "program": "our DFT code", "values": {"formation energy": -1.488}, "magnetic_order": "ferromagnetic, undecided", "vCPU_hours": 10.0, "longest_run": "Our DFT code, HSE06 single point (12 atoms, 64 k-points, spin-polarised): 3.5 min on 32 vCPUs (AMD EPYC)", "notes_on_the_results": {"notes": ["Its formation energy is from distorted bcc Eu (space group Cmme, antiferromagnetic in the lowest state that our search found in HSE06) and trigonal Se (space group P3_121)."]}}, {"method": "HSE06+D3", "program": "our DFT code", "values": {"formation energy": -1.612}, "magnetic_order": "ferromagnetic, undecided", "vCPU_hours": 12, "longest_run": "Our DFT code, HSE06+D3 single point (12 atoms, 64 k-points, spin-polarised): 5.7 min on 32 vCPUs (Intel Xeon)", "notes_on_the_results": {"notes": ["Its formation energy is from distorted bcc Eu (space group Cmme, antiferromagnetic in the lowest state that our search found in HSE06+D3) and trigonal Se (space group P3_121)."]}}, {"method": "HSEsol", "program": "our DFT code", "values": {"formation energy": -1.539}, "magnetic_order": "ferromagnetic, undecided", "vCPU_hours": 21, "longest_run": "Our DFT code, HSEsol relaxation (12 atoms, 64 k-points, spin-polarised, 5 steps): 12 min on 32 vCPUs (Intel Xeon)", "notes_on_the_results": {"notes": ["Its formation energy is from distorted bcc Eu (space group Cmme, antiferromagnetic in the lowest state that our search found in HSEsol) and trigonal Se (space group P3_121)."]}}, {"method": "PBE0", "program": "our DFT code", "values": {"formation energy": -1.503}, "magnetic_order": "antiferromagnetic, undecided", "vCPU_hours": 9.3, "longest_run": "Our DFT code, PBE0 single point (12 atoms, 64 k-points, spin-polarised): 3.1 min on 32 vCPUs (AMD EPYC)", "notes_on_the_results": {"notes": ["Its formation energy is from distorted bcc Eu (space group Cmme, antiferromagnetic in the lowest state that our search found in PBE0) and trigonal Se (space group P3_121)."]}}, {"method": "r²SCAN0", "program": "our DFT code", "values": {"formation energy": -1.63}, "magnetic_order": "antiferromagnetic", "vCPU_hours": 12, "longest_run": "Our DFT code, r²SCAN0 single point (12 atoms, 64 k-points, spin-polarised): 4.6 min on 32 vCPUs (Intel Xeon)", "notes_on_the_results": {"notes": ["Its formation energy is from distorted bcc Eu (space group Cmme, antiferromagnetic in the lowest state that our search found in r²SCAN0) and trigonal Se (space group P3_121)."]}}, {"method": "r²SCANh", "program": "our DFT code", "values": {"formation energy": -1.586}, "magnetic_order": "antiferromagnetic, undecided", "vCPU_hours": 10.0, "longest_run": "Our DFT code, r²SCANh single point (12 atoms, 64 k-points, spin-polarised): 4.3 min on 32 vCPUs (AMD EPYC)", "notes_on_the_results": {"notes": ["Its formation energy is from distorted bcc Eu (space group Cmme, antiferromagnetic in the lowest state that our search found in r²SCANh) and trigonal Se (space group P3_121)."]}}]}, "without_a_value": [{"methods": ["SCAN in VASP"], "why": "Our set-up doesn't run it."}, {"methods": ["r²SCAN in ABINIT"], "why": "It ran, and gave no value of this that we count."}, {"methods": ["revTPSS in VASP"], "why": "Our set-up doesn't run it."}, {"methods": ["MS2 in VASP"], "why": "Our set-up doesn't run it."}, {"methods": ["r²SCAN-L in VASP"], "why": "Our set-up doesn't run it."}, {"methods": ["OFR2 in VASP"], "why": "Our set-up doesn't run it."}]}